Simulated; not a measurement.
{"formula": "YPdAs", "space_group": "Pnma", "property": "lattice thermal conductivity", "of": {"temperature_K": 300}, "method": {"name": "the phonons' Boltzmann equation with three-phonon, four-phonon and isotope scattering but none by electrons, and wave-like tunnelling between branches, on forces from r²SCAN", "program": "The DFT code, phono3py 4.13 and FourPhonon 1.3, with our own scripts for the force constants", "known_error": "In our test of r²SCAN near 300 K on 44 crystals that are bonded in three dimensions, it lay typically 13% above single crystals' measured values and 50% above polycrystals', and one in ten was off by a factor of 2. None of those was a metal or a magnet, or held hydrogen."}, "notes": ["The crystal is taken as perfectly ordered, and any mixing of its elements on one kind of site, as in a solid solution, would usually lower the conductivity, and greatly if their masses differ widely.", "The conductivity is a mean over directions, for the perfect lattice as it is at 0 K, whether or not that survives to this temperature.", "The force constants were fitted to the forces in 118 randomly displaced supercells, without the long-range forces of Born charges, which need a gap.", "In r²SCAN the crystal has no gap, or one of under 0.1 eV. Heat that electrons carry, which is most of a good metal's, is left out, and so is their scattering of phonons. In our test, InAs, InSb and black phosphorus, whose calculated gaps are under 0.1 eV, came within 13% of their measured conductivities. Cu, TiC and θ-TaN came within 15% of the lattice's part in published calculations that have that scattering, but W was 4 times as high. Al was about 2 to 3.5 times as high as published even without it. TiN, HfN, TaC and NbC, which were checked for their high values, were 4 to 9 times as high as published lattice parts.", "The strongest bonds set the cubic forces' share, which says little of a loosely held atom.", "The carriers' medians are weighted by the heat that each mode carries, and that of the free path needn't be the product of the other two. These medians follow whichever modes still carry the heat, so more scattering can raise them.", "Branches are counted from the lowest at each wavevector.", "The phonons' mesh has 637 wavevectors, and a listed mode's share of the heat is that of all its equivalent wavevectors together. The modes nearest Γ also stand for the longer waves that the mesh misses, so their shares, and those of the lowest frequencies, depend on the mesh.", "Tunnelling between branches is in the conductivity, and is left out of the shares of the heat and of the medians.", "The heat capacity and the diffusivity too are the vibrations' alone.", "The supercells' electrons are smeared by 0.2 eV, which weakens any anomaly that comes from the Fermi surface.", "Wavevectors q are in the reciprocal axes of the conventional cell."], "caution": "The crystal's structure or ground state is in some doubt; see the notes after the results.", "values": {"conductivity_W_per_m_K": 2.0, "conductivity_by_axis_W_per_m_K": {"a": 1.7, "b": 2.5, "c": 1.9}, "isotopically_pure_conductivity_W_per_m_K": 2.0, "conductivity_in_100_nm_grains_W_per_m_K": 1.5, "conductivity_by_axis_within_one_100_nm_grain_W_per_m_K": {"a": 1.3, "b": 1.9, "c": 1.3}, "frequency_below_which_heat_is_carried_in_100_nm_grains_cm-1": {"50%": 52, "90%": 150}, "percent_of_heat_by_the_lowest_three_branches_in_100_nm_grains": 62, "lattice_thermal_diffusivity_mm2_per_s": 0.98, "isochoric_heat_capacity_MJ_per_m3_K": 2.07, "heat_carriers": {"median_free_path_nm": 25, "median_speed_km_per_s": 2.3, "median_lifetime_ps": 9.4, "percent_of_heat_capacity_that_carries_half_the_heat": 0.57}, "frequency_below_which_heat_is_carried_cm-1": {"50%": 43, "90%": 136}, "percent_of_heat_by_frequency_cm-1": {"0 to 20": 8, "20 to 40": 36, "40 to 60": 25, "60 to 80": 8, "80 to 100": 6, "100 to 120": 4, "120 to 140": 5, "140 to 160": 5, "over 160": 4}, "percent_of_heat_by_branch": {"1": 25, "2": 20, "3": 27, "4": 2, "5": 1, "6": 1, "7 to 36": 23}, "modes_that_carry_the_most_heat": [{"branch": 3, "at": "q = (0, 1/13, 0)", "equivalent_wavevectors": 2, "frequency_cm-1": 30, "speed_km_per_s": 4.7, "lifetime_ps": 44, "percent_of_heat": 5.2}, {"branch": 3, "at": "q = (0, 0, 1/7)", "equivalent_wavevectors": 2, "frequency_cm-1": 30, "speed_km_per_s": 4.8, "lifetime_ps": 35, "percent_of_heat": 4.2}, {"branch": 3, "at": "q = (1/7, 0, 0)", "equivalent_wavevectors": 2, "frequency_cm-1": 30, "speed_km_per_s": 4.2, "lifetime_ps": 32, "percent_of_heat": 3.4}, {"branch": 3, "at": "q = (0, 1/13, 1/7)", "equivalent_wavevectors": 4, "frequency_cm-1": 43, "speed_km_per_s": 4.6, "lifetime_ps": 16, "percent_of_heat": 3.2}, {"branch": 1, "at": "q = (1/7, 1/13, 0)", "equivalent_wavevectors": 4, "frequency_cm-1": 22, "speed_km_per_s": 2.3, "lifetime_ps": 49, "percent_of_heat": 2.6}, {"branch": 1, "at": "q = (0, 1/13, 0)", "equivalent_wavevectors": 2, "frequency_cm-1": 17, "speed_km_per_s": 2.7, "lifetime_ps": 60, "percent_of_heat": 2.4}, {"branch": 2, "at": "q = (0, 0, 1/7)", "equivalent_wavevectors": 2, "frequency_cm-1": 17, "speed_km_per_s": 2.7, "lifetime_ps": 58, "percent_of_heat": 2.1}, {"branch": 3, "at": "q = (1/7, 1/13, 0)", "equivalent_wavevectors": 4, "frequency_cm-1": 43, "speed_km_per_s": 4.1, "lifetime_ps": 13, "percent_of_heat": 2.1}], "heat_capacity_weighted_anharmonic_linewidth_percent_of_frequency": 2.3, "cubic_forces_at_classical_thermal_displacements_percent_of_harmonic": 18, "four_phonon_percent_of_heat_carrying_phonons_scattering": 12, "tunnelling_percent_of_conductivity": 7}, "structure": {"cell": {"a": 7.071, "b": 4.122, "c": 7.917}, "sites": [["Y", "4c", 0.0307, 0.25, 0.1923], ["Pd", "4c", 0.1445, 0.25, 0.5627], ["As", "4c", 0.2488, 0.25, 0.8802]], "relaxed_in": "r²SCAN", "starting_structure": "a calculated one from the Alexandria database"}, "ground_state": {"method": "r²SCAN", "program": "dft", "energy_above_hull_meV_per_atom": 0, "magnetic_order": "none"}, "notes_on_the_results": {"notes": ["The conductivity would be 15% higher without four-phonon scattering, and unchanged in the relaxation-time approximation.", "Our own correction for the longest sound waves, which phono3py's mesh samples poorly, gives 15% of the conductivity.", "The grains' walls are taken to scatter every phonon. The conductivity in grains includes 0.15 W/(m K) of tunnelling, which was calculated again with the walls' scattering added to the modes' widths. The values by axis within one grain include tunnelling.", "Tunnelling isn't calculated again for the mean values without four-phonon scattering and with one isotope of each element, but is held at 0.15 W/(m K).", "By the fitted force constants, the lowest optical mode at Γ is 67 cm⁻¹, moving the atoms mostly along b, with 90% of its kinetic energy on Pd; and the lowest mode of the waves that double the cell, at q = (0, 0, 1/2), is 47 cm⁻¹, moving the atoms mostly along a, with 57% of its kinetic energy on Pd, 24% on Y and 19% on As. A mode can be low because its atoms are heavy, so these shares needn't show which atom is held most loosely.", "A separate calculation of its harmonic spectrum, by frozen waves, found no imaginary mode at its own wavevectors.", "The remaining notes are on the crystal's structure and ground state.", "The ground state's bands, in r²SCAN, touch or overlap only slightly, and that functional can close a real gap."]}, "run_times": {"this_property": ["Drawing of randomly displaced supercells: 1 s on 4 vCPUs (Intel Xeon).", "r²SCAN single point, 122 runs: from 14 s (36 atoms, 3×3×3 k-mesh) to 1.8 min (60 atoms, 48 k-points) on 16 vCPUs, summing to 84 min.", "phono3py and FourPhonon, phonon Boltzmann transport with three-phonon scattering and randomly sampled four-phonon processes, after a fit of force constants to given forces (12 atoms, 637 three-phonon q-points): 2.6 min on 16 vCPUs (AMD EPYC).", "Together these used 23 vCPU-hours."]}}